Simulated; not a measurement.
{"formula": "CuIn5Se4S4", "space_group": "P-42m", "property": "band gap", "method": {"name": "HSE06, without phonons or spin–orbit coupling, but for the values that name the coupling", "program": "dft", "known_error": "In our tests on 80 compounds of Cu or Ag, HSE06 missed the measured gap by 0.35 eV on average, and was usually too narrow."}, "structure": {"cell": {"a": 5.673, "c": 11.212}, "sites": [["Cu", "1a", 0, 0, 0], ["In", "1b", 0.5, 0.5, 0.5], ["In", "4m", 0, 0.5, 0.2256], ["Se", "4n", 0.2243, 0.2243, 0.3782], ["S", "4n", 0.2512, 0.2512, 0.8993]], "relaxed_in": "r²SCAN+rVV10", "starting_structure": "a calculated one, made by putting other elements into a structure from the Materials Project or the Crystallography Open Database and relaxing it with the learned potential PET-OMat"}, "values": {"band_gap_eV": 1.36, "gap_type": "direct", "valence_top_at": "Γ", "conduction_bottom_at": "Γ", "least_direct_gap_eV": 1.36, "band_gap_with_spin_orbit_eV": 1.36}, "measured": ["Measured on CuIn5S4Se4 (phase not stated): band gap 1.3 eV (film, spray pyrolysis).", "Measured on CuIn5S4Se4 (phase not stated): band gap 1.3 eV (film, spray-pyrolysed)."], "ground_state": {"method": "r²SCAN+rVV10", "program": "dft", "energy_above_hull_meV_per_atom": 32, "band_gap_eV": 0.6, "magnetic_order": "none"}, "notes_on_the_results": {"notes": ["Spin–orbit coupling doesn't change the gap in r²SCAN on this structure, and so is taken not to change HSE06's."]}, "run_times": {"this_property": ["HSE06 single point with band energies (14 atoms, 75 k-points, bands at 6 k-points): 66 s on 16 vCPUs (AMD EPYC).", "r²SCAN single point, 2 runs (14 atoms): 17 s (32 k-points) and 30 s (100 k-points) on 4 vCPUs (AMD EPYC).", "r²SCAN single point with band energies (14 atoms, 64 k-points, bands at 58 k-points): 21 s on 16 vCPUs (AMD EPYC).", "r²SCAN single point with band energies (14 atoms, 64 k-points, bands at 10 k-points): 28 s on 4 vCPUs (AMD EPYC).", "r²SCAN+SOC single point with band energies (14 atoms, 75 k-points, with a search for the band edges over many further k-points): 82 s on 16 vCPUs (AMD EPYC).", "Together these used 50 vCPU-minutes.", "Of these, the runs added for a study of the band edges with spin–orbit coupling (methods run: r²SCAN, r²SCAN+SOC) used 32 vCPU-minutes.", "A calculation may also rest on runs that weren't added for it."]}}